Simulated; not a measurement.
{"formula": "AuAsSe", "space_group": "P1", "property": "band gap", "method": {"name": "HSE06, without phonons or spin–orbit coupling, but for the values that name the coupling", "program": "dft", "known_error": "In our tests HSE06 closed several narrow gaps, of up to 0.3 eV, and an optical one of 0.75 eV. A zero can also be false where the real crystal has a lower symmetry."}, "notes": ["The calculation keeps the crystal's symmetry, so it could miss a gap that needs orbitals or charges to order, or atoms to pair.", "The remaining notes are on the crystal's structure and ground state.", "The crystal lies 107 meV per atom above another structure of this formula, one from our own calculations in space group Pbca."], "values": {"band_gap_eV": 0.0, "band_gap_with_spin_orbit_eV": 0.0}, "structure": {"cell": {"a": 4.56, "b": 5.484, "c": 5.929, "alpha": 91.88, "beta": 108.95, "gamma": 102.67}, "sites": [["Au", "1a", 0, 0, 0], ["Au", "1a", 0.3057, 0.5525, 0.6572], ["As", "1a", 0.2543, 0.0371, 0.6865], ["As", "1a", 0.5389, 0.5416, 0.338], ["Se", "1a", 0.0589, 0.5144, 0.9878], ["Se", "1a", 0.7668, 0.9905, 0.3393]], "relaxed_in": "r²SCAN", "starting_structure": "a calculated one from the Alexandria database"}, "ground_state": {"method": "r²SCAN", "program": "dft", "energy_above_hull_meV_per_atom": 107, "band_gap_eV": 0.0, "band_gap_with_spin_orbit_eV": 0.0, "magnetic_order": "none"}, "notes_on_the_results": {"notes": ["When HSE06 is made self-consistent with spin–orbit coupling, there is still no gap."]}, "run_times": {"this_property": ["HSE06 single point with band energies (6 atoms, 120 k-points, bands at 11 k-points): 60 s on 16 vCPUs (Intel Xeon).", "r²SCAN+SOC single point with band energies (6 atoms, 210 k-points, with a search for the band edges over many further k-points): 55 s on 16 vCPUs (Intel Xeon).", "HSE06+SOC single point with band energies (6 atoms, 120 k-points, bands at 5 k-points): 3.9 min on 16 vCPUs (AMD EPYC).", "Together these used 93 vCPU-minutes."]}}